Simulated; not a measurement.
{"formula": "CsSmGeSe4", "space_group": "P2_12_12_1", "property": "relaxed structure and ground state", "method": {"name": "vdW-DF2", "program": "VASP 6.6.1", "in_general": "The crystal is relaxed with density functional theory in VASP, a plane-wave PAW code, using vdW-DF2, a nonlocal van der Waals functional, with spin. DFT starts from a learned potential's guess (PET-MAD or PET-OMat) where that lies near the starting structure, and from the starting structure too where the guess goes far. A few collinear magnetic orders are tried wherever a moment survives, and the relaxation keeps the starting symmetry unless such an order lowers it. All this is at 0 K, for perfectly ordered crystals, without zero-point energy, spin–orbit coupling or a Hubbard U. VASP gives the energies, forces and stresses, and our own optimiser moves the atoms and the cell, with the stress corrected for the finite cutoff.", "caveats": ["Sm's empty 4f level may really lie below the conduction band, and narrow the gap.", "Holding 4f in the core can leave false steps in formation energy against La and Lu, which keep it in the valence. We haven't measured them in vdW-DF2. A frozen 4f shell overstates the lanthanides' contraction. In our r²SCAN tests against measured cells, insulators' volumes were typically 2% too large with Pr or Nd and 1 to 2% too small with Dy to Tm, against 0.5% too large with Y, La or Lu.", "Our PAW files hold the 4f electrons of Sm in the core, as those of a trivalent ion, so its 4f moments and levels are left out unless a method treats that shell by name."]}, "notes": ["Sm is calculated as trivalent, with its 4f electrons held in the core, so their moment and levels are left out."], "values": {"volume_Å3_per_atom": 34.78, "density_g_per_cm3": 4.58, "formation_energy_eV_per_atom": -1.186, "band_gap_eV": 1.34, "least_direct_gap_eV": 1.34, "magnetic_order_without_4f_moments": "none"}, "structure": {"cell": {"a": 7.023, "b": 7.351, "c": 18.863}, "sites": [["Cs", "4a", -0.009, 0.0075, 0.0311], ["Sm", "4a", 0.2087, 0.5162, 0.7263], ["Ge", "4a", 0.2126, 0.0199, 0.336], ["Se", "4a", 0.0513, 0.7394, 0.8559], ["Se", "4a", 0.0629, 0.5163, 0.0872], ["Se", "4a", 0.0933, 0.2557, 0.8483], ["Se", "4a", 0.0978, 0.0896, 0.2168]], "relaxed_in": "vdW-DF2", "starting_structure": "a measured one from the Crystallography Open Database", "before_relaxation": {"space_group": "P2_12_12_1", "cell": {"a": 6.707, "b": 7.067, "c": 18.334}, "sites": [["Cs", "4a", 0.007, 0.0073, 0.0307], ["Sm", "4a", 0.2068, 0.5184, 0.7265], ["Ge", "4a", 0.2108, 0.0177, 0.3356], ["Se", "4a", 0.0556, 0.7395, 0.8564], ["Se", "4a", 0.0641, 0.5145, 0.0879], ["Se", "4a", 0.0958, 0.2576, 0.8492], ["Se", "4a", 0.1034, 0.0794, 0.2161]]}}, "measured": ["Measured at 298 K: a = 6.707 Å, b = 7.067 Å and c = 18.334 Å (Martin and Dorhout, Inorganic Chemistry, 2003; COD 4310304). The relaxed volume is 12.1% larger. In the measured cell, the relaxed fractional coordinates put every atom within 0.11 Å of its measured place."], "notes_on_the_results": {"notes": ["Relaxed CsSmGeSe₄: space group P2_12_12_1, 28 atoms in the primitive cell, 34.78 Å³ per atom, 4.58 g/cm³", "Neighbours: Cs has 8 Se at 3.63 to 4.17 Å [1 more Se at 4.60 Å]. Sm has 7 Se at 3.04 to 3.21 Å. Ge has 4 Se (1 at 2.42, 1 at 2.44 and 2 at 2.45 Å) [GeSe₄ tetrahedron, angles 102 to 117°]. Se1 and Se3 have 1 Ge at 2.45 Å, 2 Sm at 3.09 to 3.14 Å and 2 Cs at 3.87 to 4.17 Å. Se2 has 1 Ge at 2.42 Å, 1 Sm at 3.08 Å and 3 Cs (1 at 3.75, 1 at 3.80 and 1 at 3.92 Å). Se4 has 1 Ge at 2.44 Å, 2 Sm at 3.04 and 3.21 Å and 1 Cs at 3.63 Å. The shortest Sm–Ge distance is 3.69 Å.", "DFT ends in this structure both from the starting structure and from a learned potential's guess.", "Formation energy: −1.186 eV per atom, from bcc Cs (space group Im-3m), rhombohedral Sm (space group R-3m), Ge (space group Fd-3m) and trigonal Se (space group P3_121).", "Holding 4f in the core can leave false steps in formation energy against La and Lu, which keep it in the valence. We haven't measured them in vdW-DF2. A frozen 4f shell overstates the lanthanides' contraction. In our r²SCAN tests against measured cells, insulators' volumes were typically 2% too large with Pr or Nd and 1 to 2% too small with Dy to Tm, against 0.5% too large with Y, La or Lu. Sm's empty 4f level may really lie below the conduction band, and narrow the gap.", "Magnetism: no moments survive from a start with parallel spins. Sm's 4f moment is left out, since its 4f electrons are held in the core.", "Band gap (vdW-DF2): 1.34 eV, direct, at Γ."]}, "run_times": {"this_calculation": ["The learned potential PET-OMat, first guess at the structure, which DFT may not use (28 atoms): 8 s on 4 vCPUs (AMD EPYC).", "VASP, vdW-DF2 single point, 3 runs (28 atoms): from 2.1 min (9 k-points, spin-polarised, light settings) to 3.7 min (24 k-points) on 32 vCPUs, summing to 8.0 min.", "The learned potential PET-OMat, finite-difference Hessian to precondition DFT's relaxation, 2 runs (28 atoms): 9 to 15 s each on 4 vCPUs.", "VASP, vdW-DF2 relaxation, 2 runs (28 atoms, 9 k-points): 7.1 min (6 steps) and 9.5 min (7 steps) on 32 vCPUs.", "VASP, vdW-DF2 single point with band energies (28 atoms, 12 k-points, bands at 37 k-points): 6.3 min on 32 vCPUs (AMD EPYC).", "Together these used 16 vCPU-hours."]}}